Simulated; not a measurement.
{"formula": "Ba2Ir3SbO12", "space_group": "C2", "property": "magnetic ordering temperature, exchange couplings and magnons", "method": {"name": "r²SCAN linear response, with a classical Monte Carlo", "program": "The DFT code and UppASD 6.0.2", "known_error": "On insulators it came within a fifth of the measured ordering temperature for 10 of 16 in our first test, but within a quarter for only 3 of 11 in a second, where it gave 0.5 to 5 times the measured one."}, "notes": ["These values belong to the calculated collinear order, which may well not be the real one, and another order would have others.", "The spins are turned slightly, with all the electrons free to relax, and the energy is mapped on E = −Σ J e·e over pairs of unit vectors, so a positive J favours parallel spins.", "The response is on a k-mesh of 64 points, with 372 empty bands and a smearing of 0.05 eV.", "The model leaves out anisotropy, which can hold a collinear order against a small gain.", "The Curie–Weiss temperature is much rougher than an ordering temperature, and can have the wrong sign where couplings compete.", "A coupling's neighbours are the number of such pairs that an atom of its first site has, on average.", "With the same couplings, quantum spins S would have mean-field and Curie–Weiss temperatures (S + 1)/S times as large as these classical ones.", "An element's sites are numbered as they come in the structure.", "The values leave out spin–orbit coupling.", "The remaining notes are on the crystal's structure and ground state.", "A non-collinear magnetic order, of which none was calculated, may be lower.", "The ground state's band edges weren't searched for again with spin–orbit coupling, so its gap with that may be too wide. The ground state's two gaps alone don't show whether spin–orbit coupling has inverted the bands.", "With spin–orbit coupling a gap in r²SCAN is usually too narrow, unless the bands are inverted, so it needn't be nearer the real one than the gap without.", "The magnetic orders were compared without spin–orbit coupling, which is strong on Ir, and can change which is lowest.", "r²SCAN can choose the wrong magnetic order, or give one to a crystal that really has none."], "caution": "Some of these results are doubtful; see the notes after them.", "values": {"neel_temperature_K": null, "mean_field_temperature_K": null, "curie_weiss_temperature_K": -565, "model_keeps_the_order": false, "magnon_bandwidth_meV": null, "mean_spins_with_what_they_induce_μB": {"Ir1": 1.37, "Ir2": 1.36}, "chief_couplings": [{"pair": "Ir1–Ir2", "distance_Å": 3.5, "neighbours": 2, "spins": "opposed", "J_meV": -67.3}, {"pair": "Ir1–Ir2", "distance_Å": 3.56, "neighbours": 2, "spins": "parallel", "J_meV": -16.5}, {"pair": "Ir2–Ir2", "distance_Å": 3.54, "neighbours": 2, "spins": "opposed", "J_meV": -29.3}, {"pair": "Ir2–Ir2", "distance_Å": 6.08, "neighbours": 1, "spins": "parallel", "J_meV": -10.7}, {"pair": "Ir2–Ir2", "distance_Å": 6.19, "neighbours": 1, "spins": "opposed", "J_meV": -1.6}, {"pair": "Ir2–Ir2", "distance_Å": 7.06, "neighbours": 2, "spins": "opposed", "J_meV": 5.4}, {"pair": "Ir2–Ir2", "distance_Å": 7.06, "neighbours": 2, "spins": "opposed", "J_meV": -0.3}, {"pair": "Ir2–Ir2", "distance_Å": 7.08, "neighbours": 2, "spins": "parallel", "J_meV": 4.3}, {"pair": "Ir1–Ir1", "distance_Å": 7.06, "neighbours": 4, "spins": "opposed", "J_meV": 4.1}]}, "structure": {"cell": {"a": 12.219, "b": 7.078, "c": 7.194, "beta": 125.01}, "sites": [["Ba", "4c", 0.1151, 0, 0.3612], ["Ir", "2a", 0, 0.4411, 0], ["Ir", "4c", 0.2482, 0.6871, 0.9985], ["Sb", "2b", 0, 0.4426, 0.5], ["O", "4c", 0.0837, 0.4238, 0.3291], ["O", "4c", 0.1171, 0.6477, 0.0585], ["O", "4c", 0.1181, 0.229, 0.0616], ["O", "4c", 0.1224, 0.2279, 0.6736], ["O", "4c", 0.1312, 0.6448, 0.6685], ["O", "4c", 0.1746, 0.9381, 0.9226]], "relaxed_in": "r²SCAN", "starting_structure": "a calculated one from the Alexandria database"}, "ground_state": {"method": "r²SCAN", "program": "dft", "energy_above_hull_meV_per_atom": 72, "magnetic_order": "antiferromagnetic"}, "notes_on_the_results": {"notes": ["In this calculation it is an insulator, with a gap of 0.17 eV. That is judged on a k-mesh, between whose points so narrow a gap may close. The moment on O3 (0.13 μB) counts as induced, and not as a spin.", "All of one atom's couplings add up to: Ir1 +78.2, Ir2 +96.1 meV. In such a sum each counts as positive where it favours this order. The model fades them out between 7 and 14 Å, and each sum is of the faded ones, though the chief couplings are given whole. In the model, parallel spins lie 118 meV per spin above this order, with the structure held.", "Cooled in UppASD, the model ends in a spiral or canted state, 8.9 meV per spin below this order. That gain is 16.4% of the cooled state's energy. In that state the Ir2–Ir2 pairs at 3.54 Å that are opposed in this order have a mean cosine of −0.51, and the Ir1–Ir2 pairs at 3.56 Å that are parallel in this order have a mean cosine of −0.12.", "In a classical Monte Carlo (UppASD) the cooled state orders at 100 K, against 432 K in mean field. Since that state isn't the collinear order that was calculated, neither of its temperatures is given as a value. Couplings from small turns may not hold so far from the calculated order, so they suggest only that turning some spins would lower it. In one direction its order has next to no stiffness, since its layers or chains are hardly coupled or since couplings cancel, and a lone layer or chain of such spins never quite orders. So the Monte Carlo's figure is only an estimate: the temperature at which the order spreads across the finite sample that was simulated, or across one of its layers. Whether and where the real crystal orders would depend on its anisotropy and on quantum fluctuations, which are left out.", "The remaining notes are on the crystal's structure and ground state.", "The crystal's relaxation began in space group R-3m with 18 atoms in the primitive cell, and didn't keep that symmetry.", "Without a U, the gap in r²SCAN of a compound with moments on an open d shell can be several times too narrow.", "By the formula's charges, its Ir has four 5d electrons, and in an octahedron spin–orbit coupling usually leaves such an ion with no moment (J = 0). So the real crystal may well have no moments on Ir, and no order of them. In our tests K₂OsBr₆ and Ba₂YIrO₆ kept their moments even with the coupling, though both are really non-magnetic (Warzanowski et al., doi:10.1103/PhysRevB.108.125120, 2023; and Hammerath et al., arXiv:1707.06027, 2017)."]}, "run_times": {"this_property": ["r²SCAN single point (36 atoms, 32 k-points, spin-polarised, light settings): 14 s on 16 vCPUs (Intel Xeon).", "r²SCAN single point with exchange couplings (36 atoms, 64 k-points, spin-polarised): 20 min on 32 vCPUs (Intel Xeon).", "UppASD, classical Heisenberg Monte Carlo temperature scan with the model's ground state (6 spins and 414 couplings per cell, supercells of some thousands of spins): 36 s on 16 vCPUs (AMD EPYC).", "Together these used 11 vCPU-hours."]}}